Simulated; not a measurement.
{"formula": "Ni5Ge", "space_group": "Cmmm", "property": "plasma frequency and Fermi velocity", "method": {"name": "r²SCAN", "program": "The DFT code and BoltzTraP2 26.3.1", "known_error": "In our tests on 28 metals, its plasma frequencies missed the measured ones by 13% in the median and were mostly too high, most of all in the magnets Fe and FeSn, at 1.7 and 2.6 times the measured."}, "notes": ["BoltzTraP2 interpolated the bands from 516 irreducible k-points. The sums over the Fermi surface are at 300 K, without spin–orbit coupling. The plasma frequency is Drude's, unscreened. All electrons are taken to have one mean free path λ, which isn't calculated. Correlations that make electrons heavier are left out.", "These are the figures of the magnetic order that is given, and can change much with that order.", "The remaining notes are on the crystal's structure and ground state.", "r²SCAN can give a metal moments that are too large, or that the real one lacks, and can choose the wrong order."], "values": {"plasma_frequency_eV": 4.39, "rms_fermi_velocity_1e5_m_per_s": 3.1, "resistivity_times_mean_free_path_1e-16_ohm_m2": 10.1, "lowest_plasma_frequency_eV": 4.04, "highest_plasma_frequency_eV": 4.91, "resistivity_times_mean_free_path_along_best_axis_1e-16_ohm_m2": 8.26, "resistivity_times_mean_free_path_along_worst_axis_1e-16_ohm_m2": 13.1, "spin_polarisation_of_current_percent": 47}, "structure": {"cell": {"a": 3.554, "b": 10.431, "c": 3.522}, "sites": [["Ni", "2a", 0, 0, 0], ["Ni", "4i", 0, 0.3315, 0], ["Ni", "4j", 0, 0.1662, 0.5], ["Ge", "2c", 0.5, 0, 0.5]], "relaxed_in": "r²SCAN", "starting_structure": "a calculated one from the Alexandria database"}, "ground_state": {"method": "r²SCAN", "program": "dft", "energy_above_hull_meV_per_atom": 35, "magnetic_order": "ferromagnetic"}, "notes_on_the_results": {"notes": ["The plasma frequency is 4.91 eV along c, 4.17 along b and 4.04 along a, with a root mean square of 4.39.", "The resistivity times λ is 8.26 × 10⁻¹⁶ Ω m² along c, 10.0 along a and 13.1 along b, with a harmonic mean of 10.1.", "The mean plasma frequency is 3.77 eV for the majority spin and 2.26 eV for the minority spin, which add in squares. In these sums the two spins have 0.19 and 0.65 states per eV and atom, with root-mean-square velocities of 5.63 and 1.80 × 10⁵ m/s. With one relaxation time, the current's spin polarisation is 47%, in favour of the majority spin."]}, "run_times": {"this_property": ["r²SCAN single point with band energies, 3 runs (6 atoms, 1,344 k-points, spin-polarised): from 15 s (bands at 216 k-points) to 21 s (bands at 320 k-points) on 16 vCPUs (AMD EPYC), summing to 57 s.", "BoltzTraP2, band interpolation and Boltzmann transport, 2 runs (6 atoms, 12 bands): 15 s (516 irreducible k-points) and 17 s (216 irreducible k-points) on 4 vCPUs (AMD EPYC).", "Together these used 17 vCPU-minutes."]}}